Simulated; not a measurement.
{"formula": "Cs2CdSn3Se8", "space_group": "P2_12_12_1", "property": "relaxed structure and ground state", "method": {"name": "rVV10", "program": "VASP 6.6.1", "in_general": "The crystal is relaxed with density functional theory in VASP, a plane-wave PAW code, using rVV10, a nonlocal van der Waals functional, with spin. DFT starts from a learned potential's guess (PET-MAD or PET-OMat) where that lies near the starting structure, and from the starting structure too where the guess goes far. A few collinear magnetic orders are tried wherever a moment survives, and the relaxation keeps the starting symmetry unless such an order lowers it. All this is at 0 K, for perfectly ordered crystals, without zero-point energy, spin–orbit coupling or a Hubbard U. VASP gives the energies, forces and stresses, and our own optimiser moves the atoms and the cell, with the stress corrected for the finite cutoff."}, "values": {"volume_Å3_per_atom": 34.12, "density_g_per_cm3": 4.75, "formation_energy_eV_per_atom": -0.641, "band_gap_eV": 0.77, "least_direct_gap_eV": 0.77, "magnetic_order": "none"}, "structure": {"cell": {"a": 8.04, "b": 12.669, "c": 18.761}, "sites": [["Cs", "4a", 0.2412, 0.1823, 0.1575], ["Cs", "4a", 0.2502, 0.8818, 0.0487], ["Cd", "4a", 0.016, 0.9971, 0.3448], ["Sn", "4a", 0.0061, 0.4796, 0.6534], ["Sn", "4a", 0.2326, 0.4201, 0.9834], ["Sn", "4a", 0.242, 0.4372, 0.3246], ["Se", "4a", 0.0117, 0.1218, 0.9502], ["Se", "4a", 0.0203, 0.1136, 0.738], ["Se", "4a", 0.0294, 0.8705, 0.2282], ["Se", "4a", 0.0393, 0.8643, 0.4578], ["Se", "4a", 0.2357, 0.6363, 0.1607], ["Se", "4a", 0.2337, 0.6251, 0.9583], ["Se", "4a", 0.2434, 0.8555, 0.8509], ["Se", "4a", 0.246, 0.6426, 0.3504]], "relaxed_in": "rVV10", "starting_structure": "a measured one from the Crystallography Open Database", "before_relaxation": {"space_group": "P2_12_12_1", "cell": {"a": 7.934, "b": 12.734, "c": 18.539}, "sites": [["Cs", "4a", 0.2448, 0.1832, 0.1571], ["Cs", "4a", 0.2498, 0.8736, 0.0512], ["Cd", "4a", 0.0209, 0.9972, 0.3468], ["Sn", "4a", 0.01, 0.4796, 0.6529], ["Sn", "4a", 0.2336, 0.427, 0.9847], ["Sn", "4a", 0.2373, 0.4468, 0.3217], ["Se", "4a", 0.0069, 0.115, 0.9499], ["Se", "4a", 0.0128, 0.1049, 0.7381], ["Se", "4a", 0.0255, 0.8781, 0.2302], ["Se", "4a", 0.0344, 0.8698, 0.4599], ["Se", "4a", 0.2333, 0.6292, 0.1587], ["Se", "4a", 0.2357, 0.6217, 0.9516], ["Se", "4a", 0.2375, 0.8613, 0.8516], ["Se", "4a", 0.241, 0.6423, 0.3559]]}}, "measured": ["Measured at an unlisted temperature: a = 7.934 Å, b = 12.734 Å and c = 18.539 Å (Morris et al., Chemistry of Materials, 2013; COD 4001813). The relaxed volume is 2.0% larger. In the measured cell, the relaxed fractional coordinates put every atom within 0.14 Å of its measured place."], "notes_on_the_results": {"notes": ["Relaxed Cs₂CdSn₃Se₈: space group P2_12_12_1, 56 atoms in the primitive cell, 34.12 Å³ per atom, 4.75 g/cm³", "Neighbours: Cs1 has 11 Se at 3.66 to 4.50 Å, 1 Cs at 4.32 Å, 4 Sn at 4.44 to 4.74 Å and 2 Cd at 4.49 and 4.60 Å [1 more Se at 5.17 Å]. Cs2 has 9 Se at 3.67 to 4.16 Å. Cd has 4 Se (2 at 2.69 and 2 at 2.71 Å) [CdSe₄ tetrahedron, angles 95 to 119°]. Sn1, Sn2 and Sn3 have 4 Se at 2.54 to 2.66 Å [SnSe₄ tetrahedron, angles 97 to 119°]. Se1, Se2 and Se6 have 2 Sn at 2.61 to 2.66 Å (83 to 99° apart) and 3 Cs at 3.67 to 4.47 Å. Se3 has 1 Sn at 2.54 Å, 1 Cd at 2.71 Å (Sn–Se–Cd 95°) and 3 Cs (1 at 3.81, 1 at 3.87 and 1 at 4.50 Å). Se4 has 1 Sn at 2.55 Å, 1 Cd at 2.71 Å (Sn–Se–Cd 96°) and 3 Cs (1 at 3.88, 1 at 4.02 and 1 at 4.18 Å). Se5 has 1 Sn at 2.55 Å, 1 Cd at 2.69 Å (Sn–Se–Cd 103°) and 1 Cs at 3.75 Å. Se7 has 1 Sn at 2.55 Å, 1 Cd at 2.69 Å (Sn–Se–Cd 98°) and 2 Cs at 3.66 and 3.73 Å. Se8 has 2 Sn at 2.62 and 2.65 Å (83° apart) and 2 Cs at 3.95 and 4.16 Å. The shortest Sn–Sn distance is 3.49 Å and Cd–Sn 3.87 Å.", "Formation energy: −0.641 eV per atom, from bcc Cs (space group Im-3m), hcp Cd (space group P6_3/mmc), grey Sn (space group Fd-3m) and trigonal Se (space group P3_121).", "Magnetism: no moments survive from a start with parallel spins.", "Band gap (rVV10): 0.77 eV, direct, at Γ."]}, "run_times": {"this_calculation": ["The learned potential PET-MAD, first guess at the structure, which DFT may not use (56 atoms): 19 s on 4 vCPUs (AMD EPYC).", "VASP, rVV10 single point, 3 runs (56 atoms): from 14 min (4 k-points, spin-polarised, light settings) to 27 min (16 k-points) on 32 vCPUs (AMD EPYC), summing to 61 min.", "The learned potential PET-OMat, finite-difference Hessian to precondition DFT's relaxation (56 atoms): 25 s on 4 vCPUs (AMD EPYC).", "VASP, rVV10 relaxation (56 atoms, 6 k-points, 8 steps): 1.8 h on 32 vCPUs (AMD EPYC).", "VASP, rVV10 single point with band energies (56 atoms, 12 k-points, bands at 53 k-points): 3.0 h on 32 vCPUs (Intel Xeon).", "Together these used 187 vCPU-hours."]}}